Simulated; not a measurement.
{"series": "Ions by the loss of Cl from SiClBrₙ, in the gas", "what_changes": "the number of Br ligands, n", "about": "These values are gathered from the members' own records, and the series may have further members that aren't given here. A pair of members is compared in the methods that have both. The methods disagree on it if two put it in opposite orders, each by more than any stated margin, and it's otherwise too close to tell if one is within that margin. Signs are counted likewise. A percentage is null where the mean size is within the margin. Agreement between methods doesn't show that they're right.", "quantities": [{"quantity": "the threshold at 0 K of dissociative attachment, with the electron on what is lost, in eV", "methods_and_checks": ["A threshold is the least energy that an electron has to bring for the parts at rest, with no barrier or resonance calculated, and a negative one means that the step gives out energy. Single points in PySCF, in a triple-zeta basis with diffuse functions (quadruple zeta for CCSD(T)), on ωB97X-D3(BJ) structures, with a shared spin–orbit shift and, unless the value is vertical, zero-point energy. A member may never have been made. Each ion has the lowest form that any start reached. Other isomers weren't searched for, and may lie lower. Thresholds of attachment aren't checked against measurements."], "members": [{"member": "e⁻ + SiCl → Si + Cl⁻", "ωB97M-V": 0.88, "PBE0-D3(BJ)": 0.9, "r²SCAN-D4": 0.88, "B2GP-PLYP-D3(BJ)": 0.82, "CCSD(T)": 0.8}, {"member": "e⁻ + SiClBr → SiBr + Cl⁻", "ωB97M-V": 0.9, "PBE0-D3(BJ)": 0.83, "r²SCAN-D4": 0.81, "B2GP-PLYP-D3(BJ)": 0.82, "CCSD(T)": 0.82}, {"member": "e⁻ + SiClBr2 → SiBr2 + Cl⁻", "ωB97M-V": -0.83, "PBE0-D3(BJ)": -0.51, "r²SCAN-D4": -0.43, "B2GP-PLYP-D3(BJ)": -0.65, "CCSD(T)": -0.72}, {"member": "e⁻ + SiClBr3 → SiBr3 + Cl⁻", "ωB97M-V": 0.98, "PBE0-D3(BJ)": 0.86, "r²SCAN-D4": 0.78, "B2GP-PLYP-D3(BJ)": 0.91, "CCSD(T)": 0.97}], "agreement": {"margin": 0.05, "all methods": {"on_each_member's_sign": {"agree": 4, "disagree": 0}, "on_each_pair's_order": {"agree": 3, "disagree": 1, "too_close_to_tell": 2}}, "PBE0-D3(BJ) against ωB97M-V": {"on_each_member's_sign": {"agree": 4, "disagree": 0}, "on_each_pair's_order": {"agree": 3, "disagree": 0, "too_close_to_tell": 3}, "mean_difference": 0.0375, "mean_absolute_difference_as_percent_of_the_mean_size": 14.8, "mean_absolute_difference_in_changes_between_members_as_percent_of_their_mean_size": 25.9}, "r²SCAN-D4 against ωB97M-V": {"on_each_member's_sign": {"agree": 4, "disagree": 0}, "on_each_pair's_order": {"agree": 3, "disagree": 1, "too_close_to_tell": 2}, "mean_difference": 0.0275, "mean_absolute_difference_as_percent_of_the_mean_size": 19.2, "mean_absolute_difference_in_changes_between_members_as_percent_of_their_mean_size": 34.7}, "B2GP-PLYP-D3(BJ) against ωB97M-V": {"on_each_member's_sign": {"agree": 4, "disagree": 0}, "on_each_pair's_order": {"agree": 5, "disagree": 0, "too_close_to_tell": 1}, "mean_difference": -0.0075, "mean_absolute_difference_as_percent_of_the_mean_size": 10.9, "mean_absolute_difference_in_changes_between_members_as_percent_of_their_mean_size": 14.5}, "CCSD(T) against ωB97M-V": {"on_each_member's_sign": {"agree": 4, "disagree": 0}, "on_each_pair's_order": {"agree": 5, "disagree": 0, "too_close_to_tell": 1}, "mean_difference": -0.015, "mean_absolute_difference_as_percent_of_the_mean_size": 7.8, "mean_absolute_difference_in_changes_between_members_as_percent_of_their_mean_size": 11.7}}}, {"quantity": "the threshold at 0 K of dissociative ionisation, in eV", "methods_and_checks": ["A threshold is the least energy that an electron has to bring for the parts at rest, with no barrier or resonance calculated, and a negative one means that the step gives out energy. Single points in PySCF, in a triple-zeta basis with diffuse functions (quadruple zeta for CCSD(T)), on ωB97X-D3(BJ) structures, with a shared spin–orbit shift and, unless the value is vertical, zero-point energy. A member may never have been made. Each ion has the lowest form that any start reached. Other isomers weren't searched for, and may lie lower. The check that follows covers only the members that are marked as within it. On 16 measured thresholds of dissociative ionisation (of halomethanes, three hydrides and three carbonyls), ωB97M-V is off by a mean of 0.25 eV (2.1%), which passes the limit of 3% that was set beforehand, as do its trends."], "members": [{"member": "e⁻ + SiCl → Si⁺ + Cl + 2 e⁻", "ωB97M-V": 12.36, "PBE0-D3(BJ)": 12.61, "r²SCAN-D4": 12.74, "B2GP-PLYP-D3(BJ)": 12.33, "CCSD(T)": 12.44}, {"member": "e⁻ + SiClBr → SiBr⁺ + Cl + 2 e⁻", "ωB97M-V": 11.59, "PBE0-D3(BJ)": 11.74, "r²SCAN-D4": 11.8, "B2GP-PLYP-D3(BJ)": 11.56, "CCSD(T)": 11.61}, {"member": "e⁻ + SiClBr2 → SiBr2⁺ + Cl + 2 e⁻", "ωB97M-V": 12.03, "PBE0-D3(BJ)": 12.11, "r²SCAN-D4": 12.13, "B2GP-PLYP-D3(BJ)": 12.0, "CCSD(T)": 12.06}, {"member": "e⁻ + SiClBr3 → SiBr3⁺ + Cl + 2 e⁻", "ωB97M-V": 12.1, "PBE0-D3(BJ)": 12.06, "r²SCAN-D4": 12.06, "B2GP-PLYP-D3(BJ)": 11.99, "CCSD(T)": 12.08}], "agreement": {"margin": 0.05, "all methods": {"on_each_member's_sign": {"agree": 4, "disagree": 0}, "on_each_pair's_order": {"agree": 5, "disagree": 1}}, "PBE0-D3(BJ) against ωB97M-V": {"on_each_member's_sign": {"agree": 4, "disagree": 0}, "on_each_pair's_order": {"agree": 5, "disagree": 0, "too_close_to_tell": 1}, "mean_difference": 0.11, "mean_absolute_difference_as_percent_of_the_mean_size": 1.1, "mean_absolute_difference_in_changes_between_members_as_percent_of_their_mean_size": 39.5}, "r²SCAN-D4 against ωB97M-V": {"on_each_member's_sign": {"agree": 4, "disagree": 0}, "on_each_pair's_order": {"agree": 5, "disagree": 1}, "mean_difference": 0.163, "mean_absolute_difference_as_percent_of_the_mean_size": 1.5, "mean_absolute_difference_in_changes_between_members_as_percent_of_their_mean_size": 57.6}, "B2GP-PLYP-D3(BJ) against ωB97M-V": {"on_each_member's_sign": {"agree": 4, "disagree": 0}, "on_each_pair's_order": {"agree": 5, "disagree": 0, "too_close_to_tell": 1}, "mean_difference": -0.05, "mean_absolute_difference_as_percent_of_the_mean_size": 0.4, "mean_absolute_difference_in_changes_between_members_as_percent_of_their_mean_size": 10.1}, "CCSD(T) against ωB97M-V": {"on_each_member's_sign": {"agree": 4, "disagree": 0}, "on_each_pair's_order": {"agree": 5, "disagree": 0, "too_close_to_tell": 1}, "mean_difference": 0.0275, "mean_absolute_difference_as_percent_of_the_mean_size": 0.3, "mean_absolute_difference_in_changes_between_members_as_percent_of_their_mean_size": 13.0}}}, {"quantity": "the threshold at 0 K of dissociative attachment, with the electron on what remains, in eV", "methods_and_checks": ["A threshold is the least energy that an electron has to bring for the parts at rest, with no barrier or resonance calculated, and a negative one means that the step gives out energy. Single points in PySCF, in a triple-zeta basis with diffuse functions (quadruple zeta for CCSD(T)), on ωB97X-D3(BJ) structures, with a shared spin–orbit shift and, unless the value is vertical, zero-point energy. A member may never have been made. Each ion has the lowest form that any start reached. Other isomers weren't searched for, and may lie lower. Thresholds of attachment aren't checked against measurements."], "members": [{"member": "e⁻ + SiCl → Si⁻ + Cl", "ωB97M-V": 3.19, "PBE0-D3(BJ)": 2.97, "r²SCAN-D4": 2.92, "B2GP-PLYP-D3(BJ)": 3.08, "CCSD(T)": 2.92}, {"member": "e⁻ + SiClBr → SiBr⁻ + Cl", "ωB97M-V": 3.25, "PBE0-D3(BJ)": 2.94, "r²SCAN-D4": 2.9, "B2GP-PLYP-D3(BJ)": 3.04, "CCSD(T)": 2.99}, {"member": "e⁻ + SiClBr2 → SiBr2⁻ + Cl", "ωB97M-V": 1.41, "PBE0-D3(BJ)": 1.46, "r²SCAN-D4": 1.55, "B2GP-PLYP-D3(BJ)": 1.43, "CCSD(T)": 1.35}, {"member": "e⁻ + SiClBr3 → SiBr3⁻ + Cl", "ωB97M-V": 1.35, "PBE0-D3(BJ)": 1.39, "r²SCAN-D4": 1.45, "B2GP-PLYP-D3(BJ)": 1.37, "CCSD(T)": 1.37}], "agreement": {"margin": 0.05, "all methods": {"on_each_member's_sign": {"agree": 4, "disagree": 0}, "on_each_pair's_order": {"agree": 4, "disagree": 0, "too_close_to_tell": 2}}, "PBE0-D3(BJ) against ωB97M-V": {"on_each_member's_sign": {"agree": 4, "disagree": 0}, "on_each_pair's_order": {"agree": 5, "disagree": 0, "too_close_to_tell": 1}, "mean_difference": -0.11, "mean_absolute_difference_as_percent_of_the_mean_size": 6.7, "mean_absolute_difference_in_changes_between_members_as_percent_of_their_mean_size": 17.9}, "r²SCAN-D4 against ωB97M-V": {"on_each_member's_sign": {"agree": 4, "disagree": 0}, "on_each_pair's_order": {"agree": 5, "disagree": 0, "too_close_to_tell": 1}, "mean_difference": -0.095, "mean_absolute_difference_as_percent_of_the_mean_size": 9.3, "mean_absolute_difference_in_changes_between_members_as_percent_of_their_mean_size": 24.6}, "B2GP-PLYP-D3(BJ) against ωB97M-V": {"on_each_member's_sign": {"agree": 4, "disagree": 0}, "on_each_pair's_order": {"agree": 5, "disagree": 0, "too_close_to_tell": 1}, "mean_difference": -0.07, "mean_absolute_difference_as_percent_of_the_mean_size": 3.9, "mean_absolute_difference_in_changes_between_members_as_percent_of_their_mean_size": 11.0}, "CCSD(T) against ωB97M-V": {"on_each_member's_sign": {"agree": 4, "disagree": 0}, "on_each_pair's_order": {"agree": 5, "disagree": 0, "too_close_to_tell": 1}, "mean_difference": -0.142, "mean_absolute_difference_as_percent_of_the_mean_size": 6.6, "mean_absolute_difference_in_changes_between_members_as_percent_of_their_mean_size": 14.3}}}]}